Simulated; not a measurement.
{"formula": "TaB3", "space_group": "C2/m", "property": "plasma frequency and Fermi velocity", "method": {"name": "r²SCAN", "program": "The DFT code and BoltzTraP2 26.3.1", "known_error": "In our tests on 28 metals, its plasma frequencies missed the measured ones by 13% in the median and were mostly too high, most of all in the magnets Fe and FeSn, at 1.7 and 2.6 times the measured."}, "notes": ["BoltzTraP2 interpolated the bands from 826 irreducible k-points. The sums over the Fermi surface are at 300 K, without spin–orbit coupling. The plasma frequency is Drude's, unscreened. All electrons are taken to have one mean free path λ, which isn't calculated. Correlations that make electrons heavier are left out."], "values": {"plasma_frequency_eV": 5.5, "rms_fermi_velocity_1e5_m_per_s": 7.17, "resistivity_times_mean_free_path_1e-16_ohm_m2": 12.5, "lowest_plasma_frequency_eV": 5.1, "highest_plasma_frequency_eV": 6.11, "resistivity_times_mean_free_path_along_best_axis_1e-16_ohm_m2": 10.4, "resistivity_times_mean_free_path_along_worst_axis_1e-16_ohm_m2": 14.7}, "structure": {"cell": {"a": 3.079, "b": 5.312, "c": 8.396, "beta": 93.89}, "sites": [["Ta", "4i", 0.0365, 0, 0.1965], ["B", "4g", 0, 0.3339, 0], ["B", "8j", 0.0853, 0.3286, 0.3985]], "relaxed_in": "r²SCAN", "starting_structure": "a calculated one from the Open Quantum Materials Database"}, "ground_state": {"method": "r²SCAN", "program": "dft", "energy_above_hull_meV_per_atom": 130, "magnetic_order": "none"}, "notes_on_the_results": {"notes": ["The plasma frequency is 6.11 eV at 12° from the normal to the bc plane, 5.24 along b and 5.10 at 12° from c, with a root mean square of 5.50. On their own k-mesh, these sums have 0.19 states per eV and atom at the Fermi level.", "The resistivity times λ is 10.4 × 10⁻¹⁶ Ω m² at 2° from the normal to the bc plane, 13.0 along b and 14.7 at 2° from c, with a harmonic mean of 12.5."]}, "run_times": {"this_property": ["r²SCAN single point with band energies, 3 runs (8 atoms, 672 k-points): from 7 s (bands at 304 k-points) to 8 s (bands at 826 k-points) on 16 vCPUs (AMD EPYC), summing to 22 s.", "BoltzTraP2, band interpolation and Boltzmann transport, 2 runs (8 atoms): 9 s (4 bands, 304 irreducible k-points) and 13 s (5 bands, 826 irreducible k-points) on 4 vCPUs (Intel Xeon).", "Together these used 7.3 vCPU-minutes."]}}